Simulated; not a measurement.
{"property": "capture of carriers at a defect's level", "host": "wurtzite AlN", "formula": "AlN", "space_group": "P6_3mc", "defect": "Al on a site of N", "symbol": "Al_N", "level": "(0/-1)", "series": ["Capture at the levels of Al_N in wurtzite AlN", "Capture at the (0/-1) level of Al_N in wurtzite AlN, alone and with a neighbouring defect", "Capture at the (0/-1) level of defects on a site of N in wurtzite AlN", "Capture at the (0/-1) level of Al on an anion's site, in several hosts"], "method": "Every value is calculated by DFT, and not measured, in our plane-wave PAW DFT code. Each is under its method's name: the screened hybrid HSE06; DD-r²SCAN, which is r²SCAN with a share of 1/ε∞ = 0.236 of unscreened exact exchange; the middle-range hybrid HISS; or plain r²SCAN, whose gap is too narrow. The cell has 160 sites, on r²SCAN's lattice, with one mean-value k-point and smooth cutoffs centred on 480 eV (HSE06 and HISS) and 510 eV (DD-r²SCAN and r²SCAN). Each charge's start came from a search of many sites, shapes and spins in r²SCAN and HSE06. HSE06 relaxed those starts. To find two states that a downhill path joins, one charge's structure is then given the other charge and relaxed. Each method relaxed both states at those spins, and followed each along the line through the minima, with closed shells kept unpolarised. Lower electronic states were searched for at both minima's structures, and not at the other points. The points take a looser SCF tolerance than the default, which moved a test's energy by under 0.2 meV. Where the carrier leaves its orbital on the defect, the difference of the two curves is extended as a straight line. Levels have Kumagai and Oba's correction (Phys. Rev. B 89, 195205), and count from that method's own band edges. The ions beyond the cell are added, as a second vibration that a point charge displaces, to the relaxation energies, Huang–Rhys factors, light, barriers and cross-sections. Cross-sections follow Alkauskas, Yan and Van de Walle (Phys. Rev. B 90, 075202), on each method's anharmonic curves. All take HSE06's electron–phonon coupling with the bands within 26 meV of the edge, uncorrected for the cell's charge, and a point charge's Sommerfeld factor at HSE06's harmonic mean mass. That analysis is by our own code. There is no spin–orbit coupling, dispersion term, vibrational entropy or narrowing of the gap by vibrations.", "lab_check": {"result": "This kind missed most of the marks that were set before it was compared with measurements. Only its levels passed. The figures are HSE06's, mostly for Si, Ge and GaN, and no gate oxide or silicon nitride was checked.", "levels": "Passed in HSE06 and DD-r²SCAN, and missed in the other two. 55 of 57 were found, and missed by 0.13 eV on average (10% of the gap), and by up to 0.67. DD-r²SCAN's missed by 0.13, HISS's by 0.18 and r²SCAN's by 0.28. Differences within a host missed by 0.14 eV, which is 90% of their mean size, though those over 0.2 eV had the right sign in 93% of pairs. The only three in oxides (Ga₂O₃ and ZnO) were all about 0.4 eV too shallow (34 to 71% of their depth). HSE06's gaps of GaN and AlN are 8% too narrow, and the other hybrids' 5 to 16% too wide. Oxides' gaps may be further off.", "relaxation_energies": "Missed. 20 were too large by 0.17 eV on average (53% of the measured mean), as an offset and not a factor, and the other hybrids' were larger still. In GaN about 0.07 eV of that comes from how the measured ones are defined. Changes within a host were good to 28%, and those over 0.1 eV had the right sign in 96% of pairs. Ten phonon energies were 37% too low, largely as they leave out the ions beyond the cell.", "light": "Missed. All 16 energies were too low, by 0.45 eV on average (17%; DD-r²SCAN's missed by 12% and HISS's by 11%) and by up to 1.3 in ZnO, though changes over 0.2 eV within a host all had the right sign. Ten widths in GaN were within 11% on average, but their order was unreliable.", "cross_sections": "Missed badly. 30 of 44 got a value. The 16 that release under three times their relaxation energy were off by a median factor of 10, and by up to 10⁵. The other 14 were off by a median factor of about 6,000, and by up to 10¹⁰ or more, nearly all too low, as were all 7 at attractive centres.", "barriers": "Missed. The cross-sections' own had a value for only 11, which missed by 0.02 eV on average, or as much as their size. Of the 16 classical barriers on the curves, 8 were under 0.1 eV, and the rest were 0.12 to 2.3 eV. So a high barrier or a small cross-section here doesn't show that the real capture is slow."}, "known_error": "A random sample, of 69 levels of 25 defects, was repeated in HSE06 in a cell about twice as large, at one k-point. In gaps over 2 eV the levels moved by 0.3% of the gap on average, the relaxation energies by 1.5% of their mean and the barriers by 5% of theirs. In narrower gaps those were 1.3%, 7% and 27%, the last mostly in a few cases. Cross-sections typically moved under twofold, but at worst by over 10⁵ (in Ge). By the later, fuller set of those repeats, about one in nine distances between the minima, and one in seven Huang–Rhys factors, moved by 10% or more. Searching 26 crossings in all coordinates changed their barriers by about 20% of their mean, and lowered 5 by over 0.1 eV. In a small cell, VASP's HSE06 repeated 172 sums of the two relaxation energies to 0.3% of their mean in the wider gaps, and to 0.5% in the narrower. In one more it ended in another electronic state, and was 55% higher. A barrier that rests on an extended curve is rough. Searching 47 defects again, with three times the random moves, found a state that was over 0.1 eV lower at 5 of their 154 stable charges (3%), all in oxides.", "definitions": "Q is the mass-weighted distance along the straight line from the higher charge's minimum (x = 0) to the lower's (x = 1). A charge's relaxation energy is its energy at the other's structure above its own minimum. Its phonon energy is from the cell's curvature along Q about that minimum, and its Huang–Rhys factor counts the phonons in its relaxation. A barrier on the curves is the least classical energy at which the two states meet, with the carrier at its band's edge. Tunnelling or a crossing off the line can make a real activation energy far lower, and a repulsive centre's field adds to it. Marcus's is (released − λ)²/4λ, for the mean relaxation energy λ, where the two are within twofold. A capture is inverted if it releases more than the final charge's relaxation energy. Light's energies are vertical ones, between the level and that band's edge. They're given where they lie in the gap and both charges keep the carrier on the defect, and don't show that it glows. A width is at half height, for a Gaussian. It takes one vibration along the line for all those in the cell, and so is narrower than they would give wherever soft and stiff ones both take part. A cross-section is for direct capture by many phonons alone, into one final structure, and is the coefficient over √(3kT/m), with the density-of-states mass. It leaves out capture through excited or hydrogen-like states, other vibrations, Auger capture and light, so a real one can be far larger. The carrier is taken to be in its band, though many oxides trap holes by themselves. A host's atom between the sites, with an empty site beside it, has sometimes just swung aside by about 1 Å, with its bonds whole. A small v is a vacancy.", "band_gap_eV": {"HSE06": 5.59, "DD-r²SCAN": 6.65, "HISS": 6.62, "r²SCAN": 4.91}, "level_above_valence_band_eV": {"HSE06": 4.01, "DD-r²SCAN": 4.59, "HISS": 4.57, "r²SCAN": 3.49}, "distance_between_the_minima_u½Å": {"HSE06": 1.51, "DD-r²SCAN": 1.5, "HISS": 1.44, "r²SCAN": 1.55}, "longest_move_of_an_atom_Å": {"HSE06": 0.12, "DD-r²SCAN": 0.12, "HISS": 0.11, "r²SCAN": 0.12}, "part_of_each_relaxation_energy_from_ions_beyond_the_cell_eV": 0.2, "states": [{"charge": 0, "net_spin_μB": 2, "structure_in_HSE06": "One Al lies on a 4-fold site of N, with 4 Al at 2.29 to 2.33 Å.", "relaxation_energy_eV": {"HSE06": 0.68, "DD-r²SCAN": 0.71, "HISS": 0.72, "r²SCAN": 0.67}, "phonon_energy_meV": {"HSE06": 42, "DD-r²SCAN": 44, "HISS": 46, "r²SCAN": 41}, "Huang_Rhys_factor": {"HSE06": 13.0, "DD-r²SCAN": 13.0, "HISS": 13.0, "r²SCAN": 13.0}}, {"charge": -1, "net_spin_μB": 1, "structure_in_HSE06": "One Al lies on a 4-fold site of N, with 4 Al at 2.25 to 2.27 Å.", "relaxation_energy_eV": {"HSE06": 0.67, "DD-r²SCAN": 0.7, "HISS": 0.72, "r²SCAN": 0.66}, "phonon_energy_meV": {"HSE06": 42, "DD-r²SCAN": 44, "HISS": 46, "r²SCAN": 41}, "Huang_Rhys_factor": {"HSE06": 13.0, "DD-r²SCAN": 13.0, "HISS": 13.0, "r²SCAN": 13.0}}], "electron_capture": {"reaction": "Al_N(0) + e⁻ → Al_N(-1)", "centre": "neutral", "energy_released_eV": {"HSE06": 1.58, "DD-r²SCAN": 2.05, "HISS": 2.04, "r²SCAN": 1.42}, "barrier_rests_on_an_extended_curve_in": "HSE06, DD-r²SCAN, HISS and r²SCAN", "Marcus's_barrier_eV": {"HSE06": 0.3, "DD-r²SCAN": 0.64, "HISS": 0.6, "r²SCAN": 0.21}, "emitted_light_eV": {"HSE06": 0.91, "DD-r²SCAN": 1.35, "HISS": 1.32, "r²SCAN": 0.75}, "its_width_at_0_K_eV": {"HSE06": 0.48, "DD-r²SCAN": 0.49, "HISS": 0.5, "r²SCAN": 0.47}, "absorbed_light_that_frees_the_carrier_eV": {"HSE06": 2.26, "DD-r²SCAN": 2.76, "HISS": 2.77, "r²SCAN": 2.08}, "doubts_on_the_cross_section": "With the coupling at Al_N(0) instead, HSE06 gives 2.2e-21 cm².", "direct_multiphonon_cross_section_at_300_K_cm²": {"HSE06": 2.1e-19, "DD-r²SCAN": 1e-21, "HISS": 1.5e-21, "r²SCAN": 1e-18}, "its_range_among_the_hybrids_in_decades": 2.3, "in_HSE06": {"coupling_eV_per_u½Å": 0.0041, "coupling_taken_at": "Al_N(-1)", "Sommerfeld_factor_at_300_K": 1.0, "coefficient_at_300_K_cm³_per_s": 4.4e-12, "cross_section_cm²": {"150 K": 1.5e-19, "450 K": 3.7e-19}, "its_activation_energy_near_300_K_eV": 0.03}}, "hole_capture": {"reaction": "Al_N(-1) + h⁺ → Al_N(0)", "centre": "attractive", "energy_released_eV": {"HSE06": 4.01, "DD-r²SCAN": 4.59, "HISS": 4.57, "r²SCAN": 3.49}, "barrier_rests_on_an_extended_curve_in": "HSE06, DD-r²SCAN, HISS and r²SCAN", "barrier_on_the_curves_eV": {"HSE06": "over 2.5", "DD-r²SCAN": "over 2.5", "HISS": "over 2.5", "r²SCAN": "over 2.5"}, "Marcus's_barrier_eV": {"HSE06": "over 2.5", "DD-r²SCAN": "over 2.5", "HISS": "over 2.5", "r²SCAN": "over 2.5"}, "emitted_light_eV": {"HSE06": 3.33, "DD-r²SCAN": 3.88, "HISS": 3.85, "r²SCAN": 2.82}, "its_width_at_0_K_eV": {"HSE06": 0.49, "DD-r²SCAN": 0.5, "HISS": 0.51, "r²SCAN": 0.48}, "absorbed_light_that_frees_the_carrier_eV": {"HSE06": 4.69, "DD-r²SCAN": 5.3, "HISS": 5.3, "r²SCAN": 4.15}, "doubts_on_the_cross_section": "In HSE06 the capture releases over three times its relaxation energy, where one vibration gives far too little, and other routes usually take over. An attractive centre often captures much faster through its hydrogen-like states.", "direct_multiphonon_cross_section_at_300_K_cm²": {"HSE06": "under 1e-24", "DD-r²SCAN": "under 1e-24", "HISS": "under 1e-24", "r²SCAN": "under 1e-24"}, "in_HSE06": {"coupling_eV_per_u½Å": 0.0061, "coupling_taken_at": "Al_N(0)", "Sommerfeld_factor_at_300_K": 16.0}}, "agreement_between_methods": {"the_level_lies": {"in the gap's upper half": "HSE06, DD-r²SCAN, HISS and r²SCAN"}, "the_lower_barrier_on_the_curves_is": {"the electron's": "HSE06, DD-r²SCAN, HISS and r²SCAN"}, "the_electron's_capture_is": {"inverted": "HSE06, DD-r²SCAN, HISS and r²SCAN"}, "the_hole's_capture_is": {"inverted": "HSE06, DD-r²SCAN, HISS and r²SCAN"}, "range_of_λ_among_the_hybrids_as_percent_of_its_mean": 7}, "atoms_in_HSE06": {"orbital_that_takes_the_carrier": "By Löwdin's projections at x = 0.5 and one k-point, which can make like atoms differ, it has 43% on Al1 (mostly p) and 16% on Al5 (mostly p), and 3% on the half of the atoms that is furthest from the defect.", "bonds_and_near_distances_that_change_most_Å_from_0_to_-1": ["Al5–Al1 2.326 → 2.246", "Al6–N3 1.961 → 2.019", "Al4–Al1 2.323 → 2.273", "Al3–Al1 2.320 → 2.274", "Al5–N2 1.856 → 1.894", "N1–Al4 1.876 → 1.912"], "columns": "atom | place at x = 0, in Å from the defect's middle | move to x = 1, in Å | moments at x = 0 and 1, in μB", "nearest_atoms": ["Al1 | 0.00 0.00 0.00 | 0.00 -0.05 0.10 | 0.63 0.31", "Al2 | 0.01 0.00 -2.29 | 0.00 0.01 0.12 | 0.03 0.02", "Al3 | -1.81 1.06 1.00 | 0.06 0.05 -0.03 | 0.20 0.14", "Al4 | 1.82 1.06 0.99 | -0.06 0.06 -0.03 | 0.21 0.14", "Al5 | 0.00 -2.11 0.98 | -0.01 -0.02 -0.02 | 0.22 0.03", "N1 | 3.17 0.03 0.21 | -0.02 0.02 0.01 | 0.06 0.06", "Al6 | 0.00 0.01 3.19 | 0.00 -0.02 -0.09 | 0.01 0.01", "N2 | 0.00 -1.88 2.82 | 0.00 -0.05 0.02 | 0.02 0.00", "N3 | 0.00 0.00 5.15 | 0.00 0.00 -0.03 | 0.00 0.00"]}, "curves_in_HSE06": {"columns": "x | Q in u½Å | the cell's energy in eV above its own minimum, of Al_N(0) | of Al_N(-1). Brackets mark a point that the curve leaves out, as one charge's electrons are changing their state there or before it, and a dash one that wasn't obtained.", "points": ["-2.33 | -3.50 | 2.595 | –", "-1.70 | -2.57 | 1.398 | –", "-1.11 | -1.68 | 0.600 | –", "-0.54 | -0.81 | 0.140 | (0.990)", "0.00 | 0.00 | 0.000 | 0.475", "0.25 | 0.38 | 0.030 | 0.268", "0.50 | 0.75 | 0.120 | 0.120", "0.75 | 1.13 | 0.270 | 0.030", "1.00 | 1.51 | 0.480 | 0.000", "1.54 | 2.32 | (1.105) | 0.142", "2.11 | 3.18 | – | 0.603", "2.69 | 4.04 | – | 1.403", "3.29 | 4.95 | – | 2.605"]}, "host_crystal": {"primitive_cell_Å": ["3.1071 0.0000 0.0000", "-1.5536 2.6908 0.0000", "0.0000 0.0000 4.9789"], "supercell_matrix": [[-4, 0, 0], [1, -2, 2], [2, 5, 0]], "nearest_image_Å": 12.4, "means_over_directions_in_r²SCAN": {"optical_permittivity": 4.24, "static_permittivity": 8.23, "mean_longitudinal_optical_phonon_meV": 113}, "masses_of_one_band_and_valley_in_HSE06": {"electron": {"density_of_states": 0.3, "harmonic_mean": 0.3}, "hole": {"density_of_states": 1.6, "harmonic_mean": 0.64}}}, "run_times": ["HSE06 relaxation and search for lower electronic states in our DFT code, 3 runs (160 atoms): 17 to 20 s each on one H100.", "HSE06 in our DFT code: both charges' relaxations, the points of both curves, and the searches for lower electronic states (160 atoms): 129 s on one H100.", "HSE06 relaxation of the perfect supercell, and band edges in the primitive cell, in our DFT code (160 atoms): 16 s on one H200.", "HSE06 electron–phonon couplings with the band edges in our DFT code (160 atoms): 103 s on one H100.", "DD-r²SCAN in our DFT code: both charges' relaxations, the points of both curves, and the searches for lower electronic states (160 atoms): 180 s on one H100.", "DD-r²SCAN relaxation of the perfect supercell, and band edges in the primitive cell, in our DFT code (160 atoms): 17 s on one H200.", "HISS in our DFT code: both charges' relaxations, the points of both curves, and the searches for lower electronic states (160 atoms): 174 s on one H100.", "HISS relaxation of the perfect supercell, and band edges in the primitive cell, in our DFT code (160 atoms): 34 s on one H200.", "r²SCAN in our DFT code: both charges' relaxations, the points of both curves, and the searches for lower electronic states (160 atoms): 708 s on 32 vCPUs (AMD EPYC 9755).", "r²SCAN relaxation of the perfect supercell, and band edges in the primitive cell, in our DFT code (160 atoms): 12 s on one H200."]}